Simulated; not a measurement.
{"formula": "Ba2FeUS5", "space_group": "Cmc2_1", "property": "relaxed structure and formation energy", "method": {"name": "r²SCAN+rVV10", "program": "dft", "known_error": "On compounds of Pa to Cm in our tests, with or without rVV10, it missed over 50 measured formation enthalpies by 0.07 to 0.08 eV per atom and 147 volumes by 2.2% on average. Its competing phases and elements may have used any of our builds. Put on one zero, their energies agreed within 0.13 meV per atom in nine of ten, but about one magnetic run in fifty ended in another state."}, "notes": ["A learned potential took the relaxation's first steps, and DFT finished it. No distortion of lower symmetry was looked for, except any that an order of spins or orbitals brings, so the crystal may be unstable against one.", "The values with spin–orbit coupling rest on a further run, with no atom moved and the spins started along c. All the others leave it out. With Pa to Cm we haven't tested the coupling's effect on the formation energy against measurement, and it can differ much between functionals and between programs.", "The hull is built from a list of measured and predicted phases of these elements, in the same method. Most of those were relaxed by a learned potential and then loosely by DFT, which in a few left the potential's cell as it was.", "In our tests the cohesive energies of 22 transition metals missed by 0.4 eV per atom on average, and a compound carries its elements' errors in proportion.", "In our tests the cohesive energies of Th to Cm missed by up to 1 eV per atom.", "A label such as Ba1 counts that element's sites, in the structure's order.", "Our list of phases has no other structure of this formula, so none was compared.", "A partly filled 5f shell has several states in r²SCAN, and a calculation can end in one that is up to 0.1 eV per atom above the lowest, with another gap and another ranking of the magnetic orders.", "The moments on uranium are the spins alone, without the orbital moment, which opposes the spin and is usually as large or larger. The real moments on uranium, and their order, may be quite different, or they may vanish.", "Uranium has no stable isotope, so this crystal is radioactive.", "Its gap is called direct or indirect in the zone of the magnetic cell, which is twice as large as the crystal's primitive cell and folds its bands. r²SCAN puts the filled 5f levels of uranium too high and the empty ones too low, so the real gap may be much wider than r²SCAN's.", "r²SCAN+rVV10 can choose the wrong magnetic order, or give one to a crystal that really has none."], "caution": "Some of these results are doubtful; see the notes after them.", "values": {"formation_energy_eV_per_atom": -1.865, "energy_above_hull_meV_per_atom": 16, "cohesive_energy_eV_per_atom": 5.28, "band_gap_eV": 0.61, "gap_is_direct": true, "least_direct_gap_eV": 0.61, "density_g_per_cm3": 5.22, "volume_Å3_per_atom": 25.76, "magnetic_order": "antiferromagnetic", "kind_of_order_is_decided_in_this_method": true, "net_moment_μB_per_formula_unit": 0.0, "formation_energy_with_spin_orbit_eV_per_atom": -1.866, "band_gap_with_spin_orbit_eV": 0.52, "dimensions_of_bonding": 3, "is_polar": true, "nearest_neighbours_Å": {"Fe–S": 2.24, "U–S": 2.64, "Ba–S": 3.09}, "neighbours": {"Ba1": "8 S at 3.12 to 3.47 Å", "Ba2": "8 S (7 at 3.09 to 3.35 and 1 at 3.77 Å) [1 more S at 4.22 Å]", "Fe": "4 S (1 at 2.24, 2 at 2.37 and 1 at 2.42 Å) and 2 U at 3.37 Å [FeS₄ tetrahedron, angles 98 to 122°]", "U": "6 S at 2.64 to 2.76 Å and 2 Fe at 3.37 Å [US₆ octahedron, angles 82 to 98°]", "S1": "2 Fe at 2.37 Å (122° apart), 1 U at 2.70 Å and 2 Ba at 3.47 and 3.77 Å", "S2": "2 U at 2.75 Å (98° apart) and 3 Ba (1 at 3.24 and 2 at 3.27 Å)", "S3": "1 Fe at 2.42 Å, 2 U at 2.76 Å and 3 Ba (1 at 3.35 and 2 at 3.40 Å)", "S4": "1 U at 2.64 Å and 4 Ba at 3.15 Å", "S5": "1 Fe at 2.24 Å and 4 Ba (2 at 3.09 and 2 at 3.12 Å)"}, "shortest_distances_of_other_pairs_Å": {"Ba–Fe": 3.91}, "lowest_mixture_of_other_formulas": [{"formula": "Ba3FeUS6", "space_group": "R-3c", "share_of_atoms": 0.611, "formation_energy_eV_per_atom": -1.998, "structure_is_from": "the Materials Project"}, {"formula": "BaU2S5", "space_group": "P2_1/c", "share_of_atoms": 0.222, "formation_energy_eV_per_atom": -2.038, "structure_is_from": "the Materials Project"}, {"formula": "BaFe2S3", "space_group": "Amm2", "share_of_atoms": 0.167, "formation_energy_eV_per_atom": -1.242, "structure_is_from": "the Materials Project"}], "energy_above_that_mixture_meV_per_atom": 16}, "structure": {"cell": {"a": 4.152, "b": 17.504, "c": 12.758}, "sites": [["Ba", "4a", 0, 0.1167, 0], ["Ba", "4a", 0, 0.1249, 0.3591], ["Fe", "4a", 0, 0.445, 0.2548], ["U", "4a", 0, 0.1936, 0.6698], ["S", "4a", 0, 0.0391, 0.6682], ["S", "4a", 0, 0.3007, 0.0289], ["S", "4a", 0, 0.3131, 0.312], ["S", "4a", 0, 0.3442, 0.6781], ["S", "4a", 0, 0.5003, 0.4127]], "relaxed_in": "r²SCAN+rVV10", "before_relaxation": {"source": "a calculated one from the Alexandria database", "space_group": "Cmc2_1", "cell": {"a": 4.121, "b": 17.736, "c": 12.953}, "sites": [["Ba", "4a", 0, 0.1179, 0], ["Ba", "4a", 0, 0.1213, 0.3586], ["Fe", "4a", 0, 0.4372, 0.2554], ["U", "4a", 0, 0.1929, 0.6718], ["S", "4a", 0, 0.0428, 0.6724], ["S", "4a", 0, 0.3028, 0.0332], ["S", "4a", 0, 0.31, 0.3099], ["S", "4a", 0, 0.3408, 0.6784], ["S", "4a", 0, 0.4965, 0.4102]]}}, "notes_on_the_results": {"notes": ["Through its 8 S, Ba1 shares faces with 3 Ba, edges with 3 Ba, 2 Fe and 3 U, and corners with 4 Ba, 2 Fe and 3 U. Through its 8 S, Ba2 shares faces with 3 Ba, edges with 3 Ba, 2 Fe and 3 U, and corners with 4 Ba, 1 Fe and 3 U. Through its 4 S, Fe shares edges with 4 Ba and 2 U, and corners with 3 Ba and 2 Fe (Fe–S–Fe 122°). Through its 6 S, U shares edges with 6 Ba, 2 Fe and 2 U, and corners with 6 Ba.", "The formation energy is relative to bcc Ba, ferromagnetic bcc Fe, α-U and orthorhombic S₈.", "In its magnetic order, a distortion strains the crystal by up to 0.2% and shifts atoms by up to 0.03 Å, which is averaged out in the structure that is given. Before that averaging, U has 6 S at 2.64 to 2.76 Å.", "Spin–orbit coupling changes the gap by at most a third, and on average narrows the direct gaps by under a third of the least one, so the bands are taken not to be inverted by it. Its band edges weren't searched for again with spin–orbit coupling, so its gap with that may be too wide."]}, "run_times": {"relaxation_and_ground_state": ["The learned potential PET-OMat, first guess at the structure, which DFT may not use (18 atoms): 13 s on 4 vCPUs (AMD EPYC).", "r²SCAN+rVV10 single point (18 atoms, 24 k-points, spin-polarised): 23 s on 4 vCPUs (AMD EPYC).", "r²SCAN+rVV10 single point, 22 runs: from 6 s (18 atoms, 81 k-points, light settings) to 97 s (36 atoms, 96 k-points, spin-polarised) on 16 vCPUs, summing to 12 min.", "r²SCAN+rVV10 relaxation, 3 runs (18 atoms, 120 k-points, spin-polarised): from 6.2 min (7 steps) to 13 min (8 steps) on 16 vCPUs, summing to 31 min.", "r²SCAN+rVV10 relaxation (36 atoms, 24 k-points, spin-polarised, 6 steps): 30 min on 32 vCPUs (Intel Xeon).", "r²SCAN+rVV10 relaxation, with its SCF unconverged (36 atoms, 24 k-points, spin-polarised): 7.4 min on 16 vCPUs (Intel Xeon).", "r²SCAN+rVV10 single point with band energies, 3 runs (36 atoms, spin-polarised): from 30 s (12 k-points, bands at 12 k-points) to 13 min (96 k-points, bands at 26 k-points) on 16 vCPUs, summing to 17 min.", "r²SCAN+rVV10+SOC single point with band energies (36 atoms, 12 k-points, bands at 12 k-points): 8.3 min on 16 vCPUs (Intel Xeon).", "Together these used 36 vCPU-hours."]}}